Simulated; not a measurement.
{"material": "amorphous C₃₈Si₃₇H₂₅ at 1.793 g/cm³", "nominal_atomic_percent": {"C": 38.0, "H": 25.0, "Si": 37.0}, "how_its_cells_were_made": "Learned potentials (NEPs) cooled 6 melts of about 120 atoms (starting temperature 3200 to 3600 K) at 7 to 7.9 K/ps, at the stated density. Of several coolings of each, the amorphous one of lowest energy was annealed by the learned potential PET-MAD. The amorphous ones were 6 from the NEP fitted to PBEsol. VASP, in r²SCAN+rVV10 without spin, then relaxed each glass's atoms at 0 K. Springs hindered gas molecules from forming while it was hot. The density is an input. So fast a quench leaves far more dangling bonds than a real film has, and the composition may really crystallise or unmix.", "cell": "Number 6 of 6. One cell's values scatter about the glass's.", "atoms_in_the_cell": {"C": 46, "H": 30, "Si": 45}, "structure": {"method": "A learned potential's quench, last relaxed in r²SCAN+rVV10 by our DFT code.", "cubic_cell_side_angstrom": 11.959, "positions_angstrom": {"C": [[9.53, 9.47, 0.37], [2.16, 11.61, 3.46], [5.24, 1.85, 7.75], [6.87, 11.77, 0.84], [6.33, 8.88, 11.41], [2.43, 2.65, 2.14], [5.16, 3.69, 3.7], [8.52, 1.6, 7.52], [7.39, 4.03, 8.15], [3.34, 1.95, 5.21], [7.4, 4.22, 11.13], [7.24, 2.55, 2.46], [0.62, 5.28, 1.08], [4.58, 11.43, 5.71], [6.63, 1.22, 5.17], [1.94, 0.44, 9.89], [0.06, 8.06, 10.87], [11.78, 0.39, 2.06], [9.12, 1.63, 0.22], [8.7, 11.7, 9.96], [11.31, 0.43, 8.35], [4.65, 0.5, 8.37], [10.91, 5.19, 10.88], [2.17, 6.23, 10.46], [2.75, 0.34, 0.75], [4.3, 9.92, 1.69], [9.33, 4.46, 1.54], [2.55, 2.62, 8.19], [2.97, 9.33, 10.99], [8.82, 6.65, 11.35], [6.81, 1.74, 10.23], [9.84, 2.75, 9.52], [4.8, 0.79, 2.94], [11.71, 2.75, 0.2], [1.76, 0.31, 6.7], [2.51, 3.32, 11.29], [11.42, 11.24, 11.26], [9.23, 9.11, 9.64], [9.9, 6.3, 10.58], [4.79, 11.17, 10.93], [0.97, 9.39, 1.53], [4.89, 4.25, 9.82], [6.58, 5.62, 1.61], [5.18, 2.69, 0.75], [4.71, 9.34, 8.33], [7.18, 10.9, 7.35]], "H": [[4.69, 9.32, 2.53], [4.06, 5.37, 0.19], [2.99, 7.57, 1.24], [4.39, 4.4, 7.14], [6.57, 10.71, 3.7], [11.13, 7.48, 8.25], [11.74, 10.25, 6.62], [6.82, 6.1, 2.56], [0.77, 2.95, 5.91], [9.89, 2.16, 2.84], [9.29, 9.86, 1.36], [0.92, 5.78, 2.0], [7.69, 3.79, 4.92], [6.98, 4.32, 7.17], [10.06, 4.1, 6.99], [6.7, 6.47, 9.46], [7.66, 11.48, 1.55], [5.98, 7.97, 11.91], [4.81, 4.55, 4.26], [8.95, 11.82, 5.41], [11.69, 10.16, 3.86], [11.76, 1.44, 8.3], [0.64, 10.15, 9.08], [11.28, 0.4, 5.56], [11.31, 0.86, 2.93], [0.75, 8.45, 2.06], [5.76, 6.17, 1.15], [9.39, 4.93, 2.52], [5.26, 8.48, 7.94], [3.65, 9.17, 8.08]], "Si": [[0.36, 11.5, 9.67], [1.67, 2.48, 9.84], [4.23, 3.4, 8.24], [3.79, 2.43, 3.49], [5.66, 10.41, 0.42], [0.6, 10.74, 2.81], [5.73, 11.81, 4.27], [8.18, 10.4, 8.74], [4.79, 9.48, 10.21], [9.63, 0.99, 8.86], [6.94, 2.17, 8.37], [2.93, 11.36, 11.13], [1.97, 2.23, 6.44], [10.59, 7.77, 9.61], [11.96, 11.72, 6.72], [8.55, 2.83, 10.81], [1.4, 3.55, 0.82], [2.81, 9.01, 0.91], [1.87, 7.97, 10.44], [6.81, 2.8, 4.23], [9.12, 3.37, 7.88], [11.41, 3.38, 10.33], [3.43, 4.91, 10.87], [5.02, 0.83, 10.17], [5.95, 3.88, 2.03], [2.78, 0.7, 8.27], [6.07, 1.33, 1.7], [10.94, 4.44, 0.68], [5.81, 3.11, 11.05], [3.45, 2.11, 0.42], [5.33, 10.91, 7.4], [2.85, 0.06, 5.19], [11.61, 9.45, 0.14], [8.28, 8.45, 11.25], [8.92, 2.63, 1.82], [7.88, 0.37, 6.31], [1.6, 0.99, 2.11], [11.0, 0.99, 0.42], [4.96, 1.38, 6.01], [7.79, 0.56, 11.35], [0.54, 6.16, 11.34], [3.6, 11.54, 2.26], [6.64, 4.98, 9.56], [8.04, 5.34, 0.48], [9.77, 10.54, 10.82]]}}, "density": {"method": "It's an input.", "g_per_cm3": 1.79}, "pressure": {"method": "The static pressure at that density, in r²SCAN+rVV10 by our DFT code.", "known_error": "It was within 1.5 GPa of VASP's in 19 films. It depends on the quench, and isn't a prediction of a deposited film's stress.", "gpa": -1.3}, "thermal_conductivity": {"method": "Calculated by the harmonic theory of Allen and Feldman, in r²SCAN+rVV10 without spin, by our plane-wave PAW DFT code. That relaxed the cell's atoms again at its volume, to 0.003 eV/Å, and found its force constants by perturbation theory, at 500 eV and the k-point (¼, ¼, ¼). They were interpolated to 4×4×4 wavevectors, with the long-ranged forces of the Born charges. A mode's diffusivity sums its couplings to the others by the heat flux, and we gave that sum's delta function a Gaussian's standard deviation of 1.8 meV, which is four spacings of the lower half of the modes. The modes have Bose–Einstein statistics, and the structure is frozen at every temperature. Anharmonicity, the long free paths of sound waves, any electrons' heat and a film's interfaces are left out.", "known_error": "It failed its check, and can read far too low. For 17 films of silicon nitride, silicon and carbon at room temperature, it gave a median 0.7 of the measured value, and 0.4 to 1.0 for eight in ten. It told them apart no better than one constant does. Hydrogenated silicon came out at a third of the measured value, and a bulk diamond-like carbon at under a tenth. Three carbon films read 0.8 to 1.5 at room temperature, and 0.4 to 0.9 at 100 K.", "cautions": ["Some of these results are doubtful; see the notes after them."], "at_300_k_w_per_m_k": 0.609, "along_x_y_and_z_at_300_k_w_per_m_k": [0.82, 0.482, 0.525], "by_temperature_w_per_m_k": {"100 K": 0.262, "150 K": 0.39, "200 K": 0.484, "250 K": 0.555, "300 K": 0.609, "400 K": 0.681, "500 K": 0.724, "600 K": 0.751}, "notes_on_the_results": {"cautions": ["In this cell, halving or doubling the Gaussian changes the value at 100 K by 15%."]}}, "dielectric_response": {"method": "Perturbation theory in r²SCAN+rVV10 by our DFT code, on a shifted 2×2×2 mesh, with the ions' part from the harmonic modes at Γ. One soft mode can dominate that part in a cell.", "known_error": "These weren't checked against measurements, and defect levels in a quenched cell's gap can inflate them. In 16 cells the electronic constant was a median 7% above that of a method in VASP, and the static one 11%.", "electronic_dielectric_constant": 4.3, "static_dielectric_constant": 6.3, "mean_born_charges_e": {"C": -2.0, "H": -0.22, "Si": 2.19}}, "notes_on_the_results": {"remarks": ["The cells that count have small voids, as 4% of their volume lies over 2.5 Å from any atom."]}, "run_times": ["r²SCAN+rVV10 relaxation, perturbation theory with a field and Allen–Feldman sums in our DFT code (121 atoms): 1,415 s on 16 vCPUs (AMD EPYC)."]}